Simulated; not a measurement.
{"formula": "CuAuSe2S2", "space_group": "P2_1/m", "property": "lattice thermal conductivity", "of": {"temperature_K": 600}, "method": {"name": "the phonons' Boltzmann equation with three-phonon, four-phonon and isotope scattering, and wave-like tunnelling between branches, on forces from r²SCAN", "program": "The DFT code, phono3py 4.13 and FourPhonon 1.3, with our own scripts for the force constants", "known_error": "In our test of r²SCAN near 300 K on 7 crystals with such strongly damped phonons, it was typically a factor of 1.4 from the measured value, and mostly too low."}, "notes": ["Cu and Au are ordered here on sites with like surroundings, over which a real sample may mix them at random. The conductivity is the ordered model's. Scattering by disorder is left out, so the disordered alloy's may be several times lower, above all where it mixes unlike masses.", "The conductivity is a mean over directions, for the perfect lattice as it is at 0 K, whether or not that survives to this temperature.", "The force constants were fitted to the forces in 118 randomly displaced supercells, with Born charges found by perturbation theory with r²SCAN.", "The strongest bonds set the cubic forces' share, which says little of a loosely held atom.", "The carriers' medians are weighted by the heat that each mode carries, and that of the free path needn't be the product of the other two. These medians follow whichever modes still carry the heat, so more scattering can raise them.", "The carriers' speed along a direction is only its part that way, and the figures that name no direction are of the mean.", "Branches are counted from the lowest at each wavevector.", "The phonons' mesh has 637 wavevectors, and a listed mode's share of the heat is that of all its equivalent wavevectors together. The modes nearest Γ also stand for the longer waves that the mesh misses, so their shares, and those of the lowest frequencies, depend on the mesh.", "Tunnelling between branches is in the conductivity, and is left out of the shares of the heat and of the medians.", "An element's sites are numbered in the order in which the structure lists them.", "Wavevectors q are in the reciprocal axes of the conventional cell.", "The values leave out spin–orbit coupling.", "The remaining notes are on the crystal's structure and ground state.", "r²SCAN puts Cu's and Ag's filled d levels too high, so such a compound's gap is typically 0.6 to 1.1 eV too narrow, and can close."], "caution": "Some of these results are doubtful; see the notes after them.", "structure": {"cell": {"a": 4.584, "b": 7.113, "c": 7.873, "beta": 95.37}, "sites": [["Cu", "2e", 0.4249, 0.25, 0.3393], ["Au", "2a", 0, 0, 0], ["Se", "2e", 0.5681, 0.25, 0.6413], ["Se", "2e", 0.649, 0.25, 0.0731], ["S", "4f", 0.1209, 0.5072, 0.3014]], "relaxed_in": "r²SCAN", "starting_structure": "a calculated one from the Open Quantum Materials Database"}, "values": {"conductivity_W_per_m_K": 2.4, "conductivity_by_axis_W_per_m_K": {"a": 1.2, "b": 2.7, "c": 3.1}, "principal_conductivities_W_per_m_K": [1.2, 2.7, 3.2], "isotopically_pure_conductivity_W_per_m_K": 2.4, "conductivity_in_100_nm_grains_W_per_m_K": 1.6, "conductivity_by_axis_within_one_100_nm_grain_W_per_m_K": {"a": 0.78, "b": 2.0, "c": 2.1}, "frequency_below_which_heat_is_carried_in_100_nm_grains_cm-1": {"50%": 41, "90%": 80}, "percent_of_heat_by_the_lowest_three_branches_in_100_nm_grains": 75, "lattice_thermal_diffusivity_mm2_per_s": 1.2, "isochoric_heat_capacity_MJ_per_m3_K": 1.91, "heat_carriers": {"median_free_path_nm": 33, "median_speed_km_per_s": 1.9, "median_lifetime_ps": 16, "percent_of_heat_capacity_that_carries_half_the_heat": 0.78}, "heat_carriers_along_the_best_direction": {"median_speed_km_per_s": 1.6, "median_lifetime_ps": 17, "percent_of_heat_capacity_that_carries_half_the_heat": 0.44}, "heat_carriers_along_the_worst_direction": {"median_speed_km_per_s": 1.3, "median_lifetime_ps": 21, "percent_of_heat_capacity_that_carries_half_the_heat": 0.25}, "frequency_below_which_heat_is_carried_cm-1": {"50%": 34, "90%": 72}, "percent_of_heat_by_frequency_cm-1": {"0 to 20": 24, "20 to 30": 19, "30 to 40": 18, "40 to 50": 14, "50 to 60": 9, "60 to 70": 5, "70 to 80": 4, "80 to 90": 2, "90 to 100": 1, "over 100": 4}, "percent_of_heat_by_branch": {"1": 29, "2": 28, "3": 26, "4": 4, "5": 3, "6": 2, "7 to 36": 8}, "modes_that_carry_the_most_heat": [{"branch": 2, "at": "q = (0, 0, 1/7)", "equivalent_wavevectors": 2, "frequency_cm-1": 13, "speed_km_per_s": 2.1, "lifetime_ps": 220, "percent_of_heat": 4.1}, {"branch": 3, "at": "q = (1/13, 0, 0)", "equivalent_wavevectors": 2, "frequency_cm-1": 15, "speed_km_per_s": 3.2, "lifetime_ps": 67, "percent_of_heat": 2.5}, {"branch": 1, "at": "q = (1/13, 0, 0)", "equivalent_wavevectors": 2, "frequency_cm-1": 11, "speed_km_per_s": 1.9, "lifetime_ps": 170, "percent_of_heat": 2.3}, {"branch": 1, "at": "q = (0, 0, 1/7)", "equivalent_wavevectors": 2, "frequency_cm-1": 12, "speed_km_per_s": 2.0, "lifetime_ps": 120, "percent_of_heat": 2.1}, {"branch": 3, "at": "q = (0, 1/7, 1/7)", "equivalent_wavevectors": 4, "frequency_cm-1": 35, "speed_km_per_s": 3.8, "lifetime_ps": 19, "percent_of_heat": 2.1}, {"branch": 2, "at": "q = (1/13, 1/7, 0)", "equivalent_wavevectors": 4, "frequency_cm-1": 17, "speed_km_per_s": 2.1, "lifetime_ps": 61, "percent_of_heat": 2.0}, {"branch": 3, "at": "q = (0, 1/7, 0)", "equivalent_wavevectors": 2, "frequency_cm-1": 26, "speed_km_per_s": 3.6, "lifetime_ps": 31, "percent_of_heat": 1.9}, {"branch": 3, "at": "q = (0, 0, 1/7)", "equivalent_wavevectors": 2, "frequency_cm-1": 28, "speed_km_per_s": 4.6, "lifetime_ps": 21, "percent_of_heat": 1.8}], "heat_capacity_weighted_anharmonic_linewidth_percent_of_frequency": 4.3, "cubic_forces_at_classical_thermal_displacements_percent_of_harmonic": 27, "four_phonon_percent_of_heat_carrying_phonons_scattering": 14, "tunnelling_percent_of_conductivity": 7}, "ground_state": {"method": "r²SCAN", "program": "dft", "energy_above_hull_meV_per_atom": 49, "magnetic_order": "none"}, "notes_on_the_results": {"notes": ["The direction of the lowest principal value lies 10° from a.", "The conductivity would be 17% higher without four-phonon scattering, and unchanged in the relaxation-time approximation.", "Our own correction for the longest sound waves, which phono3py's mesh samples poorly, gives 13% of the conductivity.", "The grains' walls are taken to scatter every phonon. The conductivity in grains includes 0.16 W/(m K) of tunnelling, which was calculated again with the walls' scattering added to the modes' widths. The values by axis within one grain include tunnelling.", "Tunnelling isn't calculated again for the mean values without four-phonon scattering and with one isotope of each element, but is held at 0.16 W/(m K).", "By the fitted force constants, the lowest optical mode at Γ is 58 cm⁻¹, with 73% of its kinetic energy on Se (50% on Se1 and 24% on Se2), 16% on Cu and 11% on S; and the lowest mode of the waves that double the cell, at q = (0, 0, 1/2), is 34 cm⁻¹, moving the atoms mostly along a, with 52% of its kinetic energy on Au and 28% on Se (20% on Se2). Under 40 cm⁻¹ the fit can be off by tens of cm⁻¹, and can hide a weak instability. A mode can be low because its atoms are heavy, so these shares needn't show which atom is held most loosely.", "At 600 K its phonons are strongly damped. Heat then also shifts their frequencies, which is left out, and can change the value by a third or more.", "A separate calculation of its harmonic spectrum, by frozen waves, found no imaginary mode at its own wavevectors."]}, "run_times": {"this_property": ["Drawing of randomly displaced supercells: 1 s on 4 vCPUs (AMD EPYC).", "r²SCAN single point, 122 runs: from 11 s (36 atoms, 3×3×3 k-mesh) to 2.5 min (60 atoms, 18 k-points) on 16 vCPUs, summing to 68 min.", "r²SCAN DFPT permittivity and Born charges with their ground state (12 atoms, 90 k-points, further k-points of its own for the field's response): 58 s on 16 vCPUs (AMD EPYC).", "phono3py and FourPhonon, phonon Boltzmann transport with three-phonon scattering and randomly sampled four-phonon processes, after a fit of force constants to given forces (12 atoms, 637 three-phonon q-points): 5.8 min on 16 vCPUs (AMD EPYC).", "Together these used 20 vCPU-hours."]}}